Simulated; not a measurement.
{"formula": "NbTe2", "space_group": "P-6m2", "property": "plasma frequency and Fermi velocity", "method": {"name": "r²SCAN+rVV10", "program": "The DFT code and BoltzTraP2 26.3.1", "known_error": "In our tests on 28 metals, its plasma frequencies missed the measured ones by 13% in the median and were mostly too high, most of all in the magnets Fe and FeSn, at 1.7 and 2.6 times the measured."}, "notes": ["BoltzTraP2 interpolated the bands from 900 irreducible k-points. The sums over the Fermi surface are at 300 K, without spin–orbit coupling. The plasma frequency is Drude's, unscreened. All electrons are taken to have one mean free path λ, which isn't calculated. Correlations that make electrons heavier are left out.", "These are the figures of the magnetic order that is given, and can change much with that order.", "The remaining notes are on the crystal's structure and ground state.", "r²SCAN+rVV10 can give a metal moments that are too large, or that the real one lacks, and can choose the wrong order."], "caution": "The crystal's structure or ground state is in some doubt; see the notes after the results.", "structure": {"cell": {"a": 3.709, "c": 27.707}, "sites": [["Nb", "1a", 0, 0, 0], ["Nb", "1d", "1/3", "2/3", 0.5], ["Nb", "2g", 0, 0, 0.249], ["Te", "2g", 0, 0, 0.4343], ["Te", "2h", "1/3", "2/3", 0.0656], ["Te", "2i", "2/3", "1/3", 0.1838], ["Te", "2i", "2/3", "1/3", 0.315]], "relaxed_in": "r²SCAN+rVV10", "starting_structure": "a calculated one from the Open Quantum Materials Database"}, "values": {"plasma_frequency_eV": 1.49, "rms_fermi_velocity_1e5_m_per_s": 2.33, "resistivity_times_mean_free_path_1e-16_ohm_m2": 55.0, "lowest_plasma_frequency_eV": 0.26, "highest_plasma_frequency_eV": 1.82, "resistivity_times_mean_free_path_along_best_axis_1e-16_ohm_m2": 37.1, "resistivity_times_mean_free_path_along_worst_axis_1e-16_ohm_m2": null, "spin_polarisation_of_current_percent": -10}, "ground_state": {"method": "r²SCAN+rVV10", "program": "dft", "energy_above_hull_meV_per_atom": 0, "magnetic_order": "ferrimagnetic", "kind_of_order_is_decided_in_this_method": false}, "notes_on_the_results": {"notes": ["The plasma frequency is 1.82 eV in the ab plane and 0.26 along c, with a root mean square of 1.49.", "The resistivity times λ is 37.1 × 10⁻¹⁶ Ω m² in the ab plane and 1500 along c, with a harmonic mean of 55.0. A product of over 999 isn't given as a value, since it is only rough, and the k-mesh's noise can make it far too low.", "The mean plasma frequency is 1.00 eV for the majority spin and 1.11 eV for the minority spin, which add in squares. In these sums the two spins have 0.16 and 0.28 states per eV and atom, with root-mean-square velocities of 2.58 and 2.16 × 10⁵ m/s. With one relaxation time, the current's spin polarisation is 10%, in favour of the minority spin.", "The remaining notes are on the crystal's structure and ground state.", "The magnetic order is undecided, since the lowest states are too close to rank with confidence.", "Spin–orbit coupling takes the ground state's density of states at the Fermi level from 0.43 to 0.51 per eV per atom."]}, "run_times": {"this_property": ["r²SCAN+rVV10 single point with band energies, 10 runs (12 atoms, 338 k-points, spin-polarised): from 51 s (bands at 42 k-points) to 3.2 min (bands at 450 k-points) on 16 vCPUs, summing to 22 min.", "BoltzTraP2, band interpolation and Boltzmann transport, 5 runs (12 atoms, 10 bands): from 4 s (42 irreducible k-points) to 16 s (900 irreducible k-points) on 4 vCPUs (AMD EPYC), summing to 35 s.", "Together these used 5.8 vCPU-hours."]}}